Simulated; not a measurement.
{"formula": "CdInPS", "space_group": "R3m", "property": "Seebeck coefficient against doping and temperature", "of": {"carriers": "holes"}, "method": {"name": "Boltzmann equation at a constant relaxation time, on r²SCAN's bands with spin–orbit coupling and without rVV10", "program": "The DFT code and BoltzTraP2 26.3.1"}, "notes": ["BoltzTraP2 interpolated the bands from 197 k-points that symmetry leaves distinct, and misses further points near the edges by about 1 meV.", "Each mass is that of one parabolic band with as many holes and the same conductivity or Seebeck coefficient.", "The values without an axis are for grains of all orientations side by side.", "While one sign of carrier conducts, the coefficient depends on how the relaxation time changes with energy, and not on its length. The second set of values has scattering in proportion to the density of states, which in doped crystals missed measurements by more, nearly always falling short, and sometimes had the wrong sign.", "Doping only moves the Fermi level in the static crystal's bands, which is crude at 10²¹ per cm³. Phonon drag and polarons are left out, and whether the crystal can be so doped or so heated isn't calculated.", "The remaining notes are on the crystal's structure and ground state.", "The gap in r²SCAN+rVV10 is typically 20 to 30% too narrow, by our tests."], "caution": "Some of these results are doubtful; see the notes after them.", "values": {"net_doping_per_cm3": [1e+18, 1e+19, 1e+20, 1e+21], "seebeck_coefficient_microvolt_per_K": {"300 K": [467, 282, 138, 44], "600 K": [600, 404, 221, 86], "900 K": [666, 471, 279, 122]}, "seebeck_coefficient_with_scattering_by_density_of_states_microvolt_per_K": {"300 K": [347, 169, 73, 17], "600 K": [491, 298, 137, 41], "900 K": [518, 374, 193, 67]}, "seebeck_coefficient_by_axis_microvolt_per_K": {"a": {"300 K": [466, 281, 139, 41], "600 K": [599, 403, 220, 80], "900 K": [662, 467, 275, 114]}, "c": {"300 K": [482, 292, 134, 72], "600 K": [612, 416, 234, 128], "900 K": [697, 507, 318, 170]}}, "conductivity_over_relaxation_time_1e18_per_ohm_m_s": {"300 K": [0.051, 0.49, 4.5, 36], "600 K": [0.044, 0.44, 4.2, 35], "900 K": [0.04, 0.4, 3.9, 34]}, "conductivity_over_relaxation_time_by_axis_1e18_per_ohm_m_s": {"a": {"300 K": [0.069, 0.66, 6.1, 48], "600 K": [0.06, 0.59, 5.7, 47], "900 K": [0.054, 0.54, 5.3, 45]}, "c": {"300 K": [0.013, 0.13, 1.2, 11], "600 K": [0.012, 0.12, 1.2, 13], "900 K": [0.012, 0.12, 1.2, 14]}}, "undoped_seebeck_coefficient_microvolt_per_K": {"600 K": -644, "900 K": -411}, "undoped_seebeck_coefficient_with_scattering_by_density_of_states_microvolt_per_K": {"600 K": -964, "900 K": -640}, "undoped_seebeck_coefficient_by_axis_microvolt_per_K": {"a": {"600 K": -530, "900 K": -327}, "c": {"600 K": -924, "900 K": -613}}, "undoped_conductivity_over_relaxation_time_1e18_per_ohm_m_s": {"600 K": 4.7e-05, "900 K": 0.0038}, "undoped_conductivity_over_relaxation_time_by_axis_1e18_per_ohm_m_s": {"a": {"600 K": 5e-05, "900 K": 0.0041}, "c": {"600 K": 4.1e-05, "900 K": 0.0034}}, "undoped_carriers_of_each_sign_per_cm3": {"600 K": 190000000000000.0, "900 K": 1.7e+16}, "fermi_level_below_the_valence_band_top_eV": {"300 K": [-0.07, 0.0, 0.09, 0.29], "600 K": [-0.21, -0.09, 0.05, 0.28], "900 K": [-0.38, -0.2, -0.01, 0.26]}, "conductivity_mass_in_electron_masses": {"300 K": [0.56, 0.58, 0.63, 0.79], "600 K": [0.64, 0.65, 0.67, 0.8], "900 K": [0.7, 0.7, 0.72, 0.82]}, "seebeck_mass_in_electron_masses": {"300 K": [0.81, 0.88, 1.2, 1.5], "600 K": [1.1, 1.2, 1.2, 1.5], "900 K": [1.3, 1.3, 1.3, 1.5]}, "highest_power_factor_over_relaxation_time_1e10_W_per_m_K2_s": {"300 K": 9.0, "600 K": 26, "900 K": 51}, "doping_at_that_power_factor_per_cm3": {"300 K": 2e+20, "600 K": 5e+20, "900 K": 1e+21}, "seebeck_coefficient_at_that_power_factor_microvolt_per_K": {"300 K": 109, "600 K": 118, "900 K": 122}, "gap_of_these_bands_eV": 1.15}, "structure": {"cell": {"a": 4.148, "c": 20.371}, "sites": [["Cd", "3a", 0, 0, 0], ["In", "3a", 0, 0, 0.4966], ["P", "3a", 0, 0, 0.1242], ["S", "3a", 0, 0, 0.6208]], "relaxed_in": "r²SCAN+rVV10", "starting_structure": "a calculated one, made by putting other elements into a structure from the Materials Project or the Crystallography Open Database and relaxing it with the learned potential PET-OMat"}, "ground_state": {"method": "r²SCAN+rVV10", "program": "dft", "energy_above_hull_meV_per_atom": 12, "magnetic_order": "none"}, "notes_on_the_results": {"notes": ["The bands have a gap of 1.15 eV, against a gap of 1.19 eV without spin–orbit coupling.", "Within 0.3 eV of their top, the valence bands have maxima at Γ (one valley), at Γ (one valley, 0.07 eV lower) and at Γ (one valley, 0.27 eV lower).", "At 900 K and light doping, the undoped crystal's own electrons and holes shrink the second set's values, which then hang on the gap.", "The undoped values hang on the gap, and the coefficient above all on the assumption that electrons and holes have the same relaxation time. At 600 and 900 K they hold only for a perfect crystal, since a real one's defects can outnumber so few carriers. At 600 K the coefficient can be tens of μV/K off, since the sums count no state over 18 kT from the Fermi level. At 300 K the gap is too wide for the sums to give them.", "The highest power factor is sought among the dopings of 10¹⁷ to 10²¹ per cm³ that give the coefficient the carriers' own sign, and leave the Fermi level within 0.5 eV of the gap. At 900 K it is still rising at one of those limits."], "on_the_method": {"known_error": "In our only tests with gaps over 1 eV in r²SCAN, on three oxides and TiCoSb, whose gaps reach 2.2 eV, it fell short of all 14 measured coefficients, typically by a third."}}, "run_times": {"this_property": ["r²SCAN single point, 2 runs (4 atoms): 5 s (108 k-points) and 9 s (392 k-points) on 4 vCPUs (AMD EPYC).", "r²SCAN single point with band energies, 2 runs (4 atoms, 108 k-points): 5 s (bands at 3 k-points) and 8 s (bands at 68 k-points) on 4 vCPUs (AMD EPYC).", "r²SCAN+SOC single point with band energies, 3 runs (4 atoms, 108 k-points): from 11 s (bands at 18 k-points) to 21 s (bands at 69 k-points) on 4 vCPUs (AMD EPYC), summing to 47 s.", "r²SCAN+SOC single point with band energies (4 atoms, 108 k-points, bands at 86 k-points): 10 s on 16 vCPUs (AMD EPYC).", "BoltzTraP2, band interpolation and Boltzmann transport (4 atoms, 8 bands, 197 irreducible k-points): 12 s on 4 vCPUs (Intel Xeon).", "BoltzTraP2, band interpolation and search for valleys (4 atoms, 8 bands, 197 irreducible k-points): 16 s on 4 vCPUs (Intel Xeon).", "Together these used 9.5 vCPU-minutes."]}}